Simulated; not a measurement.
{"formula": "Ag5SiS4", "space_group": "Pmmn", "property": "optical response and colour of a metal", "method": {"name": "r²SCAN", "program": "dft", "known_error": "In our tests on 21 metals, its reflectance near 633 nm missed the measured one by 4 percentage points in the median, but by 19 to 28 in copper, TiN and AuAl₂, and in an earlier test by 38 in VN."}, "notes": ["The spectrum is that of independent particles, without local fields or spin–orbit coupling. The free electrons' damping isn't calculated, but taken as 0.1 eV. The transitions between bands are smeared by 0.1 eV, and their lifetimes, which would smooth peaks and dips, are left out.", "A reflectance is a flat surface's at normal incidence, and the colour is that of its mirror reflection in daylight. They and ε are means over polarisations. The film is free-standing and has that mean ε, and the sunlight is AM1.5G. The sphere is far smaller than the wavelength, and a value for a range is a mean over photon energy. The dip is the lowest clear local minimum from 390 to 750 nm, and its place is only rough.", "r²SCAN puts the filled d bands of Ag too high, so any transitions from them begin too low, in a true metal by some tenths of an eV.", "The lowest plasmon is taken as the first energy at which ε₁ rises through zero with an ε₂ under 2, or under 5 if that zero is sharp. The strongest peak of energy loss can lie far higher."], "structure": {"origin_choice": 2, "cell": {"a": 7.422, "b": 10.128, "c": 5.772}, "sites": [["Ag", "2a", 0.25, 0.25, 0.1423], ["Ag", "8g", 0.0571, 0.1069, 0.7926], ["Si", "2b", 0.25, 0.75, 0.7486], ["S", "4e", 0.25, 0.5799, 0.9717], ["S", "4f", 0.5032, 0.25, 0.4405]], "relaxed_in": "r²SCAN", "starting_structure": "a calculated one from the Alexandria database"}, "values": {"unscreened_plasma_energy_of_free_electrons_eV": 2.09, "least_unscreened_plasma_energy_over_polarisations_eV": 1.11, "polarisation_of_plasmon_and_onset": "along b", "lowest_plasmon_eV": 1.03, "interband_onset_eV": 1.41, "width_of_clear_window_above_plasmon_eV": 0.38, "reflectance_percent": {"450 nm": 24, "550 nm": 20, "633 nm": 23, "650 nm": 24}, "permittivity_at_633_nm": {"ε1": 5.5, "ε2": 4.1}, "dip_in_reflectance": {"wavelength_nm": 570, "reflectance_percent": 19}, "interband_ε2": {"0.5 eV": 0.6, "0.75 eV": 0.03, "1 eV": 0.27, "1.25 eV": 0.75, "1.5 eV": 3.2, "2 eV": 3.7, "3 eV": 3.7, "5 eV": 6.7}, "colour_CIELAB": {"L*": 52, "a*": 3, "b*": -5, "C*": 6}, "sunlight_absorbed_by_an_opaque_piece_percent": 75, "daylight_through_a_10_nm_film_percent": 71, "width_of_hyperbolic_range_eV": 0.55, "absorption_of_a_small_sphere_in_water_um2_per_um3": {"400 to 700 nm": 7.5, "700 to 1350 nm": 3.5}, "mean_interband_ε2_from_800_to_2500_nm": 0.82}, "ground_state": {"method": "r²SCAN", "program": "dft", "energy_above_hull_meV_per_atom": 104, "magnetic_order": "none"}, "notes_on_the_results": {"notes": ["The free electrons' plasma energy is 2.09 eV (1.1 along a, 2.9 along b and 1.8 along c). The plasmon is given for light polarised along b, where the crystal conducts best. With the transitions between bands, the lowest plasmon lies at 1.03 eV, where that polarisation's ε₁ rises through zero and ε₂, with the free electrons' part, is 0.82. By axis, the lowest plasmons are: none under 8 eV (a zero at 0.38 eV is too damped) along a, 1.03 eV along b and 0.68 eV along c.", "Up to 8 eV, the mean ε₂ of the transitions between bands has local peaks of 4.4 at 1.8 eV and 7.3 at 5.5 eV. For light polarised along b, the ε₂ of the transitions between bands first reaches 1 at 1.41 eV. It stays under 1 from the plasmon up to 1.41 eV, which is a clear window of 0.38 eV.", "At 633 nm, depending on the polarisation, it reflects 22% along a, 22% along b and 25% along c, a contrast of 2 points by the unrounded values.", "Between 0.5 and 5 eV, a small sphere of it in water absorbs with its most prominent peak at 0.88 eV, where its cross-section for each volume is 25 μm² per μm³ and ε is −3.3 + 1.3i for the polarisation that absorbs most. By 5 eV that cross-section has risen further, to 32. The sphere's plasmon needs ε₁ near −3.5 and a small ε₂.", "From 0.43 eV to 0.98 eV the crystal is hyperbolic: ε₁ is negative for one polarisation and positive for another, and in both larger in size than ε₂. The loss matters least at 0.62 eV, where ε is 5.7 + 0.51i along a, −15 + 3.5i along b and −1.9 + 1.7i along c. Its lower end is set by the positive ε₁, and just beyond it ε is 1.6 + 1.7i along a. Its upper end is set by the negative ε₁, and just beyond it ε is −0.83 + 0.91i along b."]}, "run_times": {"this_property": ["r²SCAN single point with independent-particle optics (20 atoms, 144 k-points, 72-point k-mesh for the optics, 247 bands, k·p interpolation between the k-points): 96 s on 16 vCPUs (Intel Xeon)."]}}